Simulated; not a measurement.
{"material": "amorphous Al₃₇In₃₅Sn₂₈ oxide", "family": "amorphous oxide semiconductors", "design": {"base": "In", "second": "Al", "second_percent": 37, "third": "Sn", "third_percent": 28, "fourth": null, "fourth_percent": 0}, "nominal_atomic_percent": {"Al": 14.02, "In": 13.26, "O": 62.12, "Sn": 10.61}, "method": "One cell of this glass, which learned potentials quenched from the melt and DFT then relaxed. One cell's values scatter about the glass's. Springs kept the hot anions from pairing. So fast a quench leaves more disorder than a real glass has, and the composition may really crystallise or unmix. VASP then calculated the cells in r²SCAN+rVV10 at one k-point, without spin. A cell counts as relaxed if no force is over 0.15 eV/Å. A learned potential proposes how the ions follow a strain or a field, and directions in which it slides are pinned. That can leave one cell's modulus a fifth too high. The moduli are Voigt's averages, an upper bound. Neighbours are counted within 1.32 times the cation's usual distance to its three nearest anions, and their means are over the cations. The mean bond length averages each kind of bond's median. The formation energy is from the elements' crystals and molecules, whose runs had their own cutoff and k-meshes, with no correction. The electrons' responses are plain r²SCAN's. The spectrum is of independent electrons on a finer mesh, with the empty bands raised by HSE06's shift. Tauc's line is fitted where α is 30,000 to 200,000 per cm, and no gap is given where it ends well below the cells' lowest transitions. The index is at 633 nm, from ε∞ in a finite field, with that spectrum's dispersion.", "check_against_measurements": {"summary": "Against measurements on dense films and bulk glasses of oxides and oxynitrides, this method's mean error, and its root-mean-square error in a change, were: density 1% low and 5% (45 cases); Young's modulus 18% low and 21% (29 cases); index 1% high and 3% (34 cases); dielectric constant κ 3% low and 37% (76 cases); Tauc gap 13% low and 23% (31 cases, and 1 with no value). Over amorphous materials of all sorts, they were 1% high and 2% for 50 bond lengths, and 1% high and 13% for 53 coordination numbers. No formation energy or thermal conductivity was compared.", "properties": {"density": {"bar": "met", "least_change_taken_as_resolved": "12%"}, "Young's modulus": {"bar": "missed, with an error in a change of 21% (23% among films), against a bar of 11% and 64% for predicting no change", "least_change_taken_as_resolved": "26%"}, "refractive index": {"bar": "missed, with an error in a change of 4.1% among films, against a bar of 3.5% and 19% for predicting no change", "least_change_taken_as_resolved": "7%"}, "dielectric constant κ": {"bar": "missed, with an error in a change of 37% (45% among films), against a bar of 15% and 90% for predicting no change", "least_change_taken_as_resolved": "57%"}, "mean bond length": {"bar": "missed, with an error in a change of 2.7% among films, against a bar of 2% and 22% for predicting no change", "least_change_taken_as_resolved": "4%"}, "mean coordination number": {"bar": "missed, with an error in a change of 13% (15% among films), against a bar of 10% and 69% for predicting no change", "least_change_taken_as_resolved": "17%"}}}, "atoms_in_the_cell": {"Al": 14, "In": 14, "O": 62, "Sn": 10}, "density_g_per_cm3": 5.699, "youngs_modulus_gpa": 139.692, "mean_coordination": 5.316, "mean_bond_length_angstrom": 2.015, "formation_energy_ev_per_atom": -2.292, "static_dielectric_constant": 12.056, "refractive_index": 1.942, "bulk_modulus_gpa": 120.393, "shear_modulus_gpa": 53.456, "electronic_dielectric_constant": 3.636, "hse06_gap_between_levels_at_gamma_ev": 2.915, "failures": [], "structure_from_the_learned_potential": {"cubic_cell_side_angstrom": 10.678, "positions_angstrom": {"Al": [[6.456, 0.425, 0.452], [7.323, 8.37, 9.983], [1.429, 2.194, 3.379], [8.668, 9.164, 2.361], [3.479, 0.056, 8.164], [2.857, 2.574, 6.268], [0.966, 0.515, 6.108], [8.563, 0.225, 9.051], [10.253, 4.095, 9.281], [1.048, 9.852, 3.156], [3.856, 8.325, 3.549], [4.449, 3.021, 3.733], [6.722, 4.802, 5.421], [9.204, 6.606, 0.412]], "In": [[0.754, 6.818, 3.012], [3.972, 0.342, 2.362], [4.024, 5.18, 8.629], [10.205, 1.849, 1.072], [1.517, 6.589, 9.937], [2.073, 8.491, 6.245], [8.887, 2.512, 6.52], [4.436, 8.536, 10.343], [0.616, 5.121, 6.54], [6.021, 2.425, 8.38], [5.227, 0.236, 5.67], [6.957, 3.87, 0.426], [1.035, 10.157, 9.507], [8.619, 6.887, 4.925]], "O": [[5.569, 4.87, 1.771], [7.687, 5.245, 4.0], [6.285, 2.052, 10.479], [9.623, 8.404, 5.784], [1.815, 4.76, 8.787], [8.781, 9.568, 7.925], [4.854, 10.429, 0.646], [2.458, 4.353, 5.929], [4.435, 7.171, 2.295], [2.375, 7.278, 4.404], [2.965, 9.274, 9.136], [10.34, 5.675, 10.067], [1.838, 6.264, 1.367], [5.86, 8.043, 8.729], [8.347, 7.116, 9.193], [3.953, 6.445, 6.987], [10.446, 5.575, 4.559], [2.585, 0.971, 9.695], [2.61, 9.291, 2.512], [5.089, 0.678, 7.815], [1.403, 9.989, 4.873], [0.699, 0.77, 2.487], [0.478, 2.938, 10.262], [0.782, 9.727, 7.424], [3.905, 9.385, 6.696], [4.183, 2.038, 5.243], [7.188, 1.075, 5.422], [8.466, 2.898, 1.804], [0.246, 8.224, 9.688], [1.381, 2.078, 5.13], [6.809, 6.326, 6.43], [7.287, 3.845, 6.777], [4.721, 9.87, 3.897], [8.692, 8.316, 0.728], [3.635, 6.56, 10.205], [8.841, 2.818, 4.382], [7.661, 0.148, 1.745], [6.664, 9.239, 5.985], [7.66, 7.877, 3.232], [5.195, 4.336, 4.864], [3.101, 2.12, 2.789], [3.306, 4.58, 3.31], [6.005, 4.615, 9.032], [6.174, 7.987, 0.591], [1.11, 7.006, 7.323], [8.486, 4.01, 9.429], [7.951, 1.558, 8.143], [9.911, 0.775, 6.2], [8.745, 10.349, 3.833], [5.766, 2.014, 2.971], [10.476, 8.694, 2.754], [10.416, 3.551, 7.557], [4.872, 7.348, 4.79], [7.691, 5.76, 0.781], [9.785, 5.978, 2.057], [3.619, 3.893, 0.089], [9.954, 0.451, 10.156], [0.408, 3.342, 2.532], [2.365, 1.044, 7.118], [3.773, 3.123, 7.976], [7.233, 10.15, 9.897], [9.334, 6.067, 7.072]], "Sn": [[7.65, 1.409, 3.406], [8.472, 10.098, 5.856], [7.707, 5.426, 8.187], [2.387, 2.922, 9.588], [10.009, 7.963, 7.837], [5.42, 7.9, 6.767], [3.676, 5.689, 5.02], [9.428, 4.305, 3.132], [6.468, 6.706, 2.097], [3.624, 5.39, 1.451]]}}, "structure_relaxed_by_dft": {"cubic_cell_side_angstrom": 10.666, "positions_angstrom": {"Al": [[6.445, 0.426, 0.454], [7.317, 8.357, 9.984], [1.428, 2.201, 3.377], [8.658, 9.16, 2.352], [3.481, 0.052, 8.157], [2.856, 2.573, 6.263], [0.969, 0.513, 6.098], [8.541, 0.22, 9.038], [10.24, 4.085, 9.278], [1.05, 9.838, 3.148], [3.855, 8.316, 3.538], [4.448, 3.022, 3.721], [6.715, 4.787, 5.411], [9.19, 6.597, 0.41]], "In": [[0.754, 6.809, 3.006], [3.955, 0.347, 2.349], [4.02, 5.18, 8.606], [10.188, 1.843, 1.07], [1.52, 6.588, 9.929], [2.075, 8.472, 6.249], [8.889, 2.519, 6.522], [4.432, 8.518, 10.33], [0.608, 5.112, 6.519], [6.018, 2.422, 8.357], [5.222, 0.236, 5.66], [6.932, 3.865, 0.434], [1.03, 10.151, 9.492], [8.595, 6.896, 4.925]], "O": [[5.561, 4.849, 1.792], [7.666, 5.25, 3.983], [6.292, 2.044, 10.452], [9.626, 8.397, 5.78], [1.828, 4.752, 8.789], [8.768, 9.556, 7.912], [4.841, 10.419, 0.637], [2.459, 4.349, 5.931], [4.422, 7.149, 2.294], [2.371, 7.271, 4.4], [2.962, 9.256, 9.122], [10.326, 5.672, 10.047], [1.83, 6.249, 1.362], [5.855, 8.018, 8.72], [8.34, 7.114, 9.182], [3.942, 6.445, 6.971], [10.427, 5.576, 4.551], [2.585, 0.964, 9.689], [2.607, 9.27, 2.491], [5.09, 0.668, 7.806], [1.414, 9.974, 4.862], [0.708, 0.772, 2.481], [0.485, 2.933, 10.258], [0.785, 9.72, 7.414], [3.906, 9.372, 6.687], [4.181, 2.038, 5.233], [7.176, 1.077, 5.41], [8.448, 2.9, 1.803], [0.249, 8.222, 9.684], [1.382, 2.077, 5.126], [6.796, 6.313, 6.423], [7.271, 3.838, 6.776], [4.711, 9.865, 3.883], [8.682, 8.308, 0.724], [3.644, 6.542, 10.2], [8.819, 2.835, 4.387], [7.657, 0.147, 1.741], [6.668, 9.216, 5.969], [7.651, 7.878, 3.23], [5.186, 4.334, 4.85], [3.097, 2.128, 2.785], [3.284, 4.575, 3.309], [5.993, 4.619, 9.031], [6.162, 7.98, 0.604], [1.107, 6.988, 7.327], [8.472, 4.0, 9.419], [7.938, 1.547, 8.119], [9.905, 0.78, 6.191], [8.748, 10.345, 3.827], [5.765, 2.018, 2.956], [10.461, 8.685, 2.744], [10.422, 3.54, 7.559], [4.875, 7.338, 4.775], [7.669, 5.758, 0.769], [9.771, 5.97, 2.048], [3.619, 3.853, 0.121], [9.932, 0.457, 10.135], [0.398, 3.342, 2.535], [2.363, 1.044, 7.116], [3.781, 3.117, 7.96], [7.216, 10.132, 9.886], [9.315, 6.053, 7.059]], "Sn": [[7.646, 1.416, 3.4], [8.467, 10.092, 5.85], [7.691, 5.427, 8.188], [2.393, 2.914, 9.577], [9.993, 7.947, 7.835], [5.418, 7.89, 6.759], [3.668, 5.687, 5.007], [9.409, 4.308, 3.126], [6.458, 6.694, 2.106], [3.618, 5.374, 1.449]]}}, "run_times": ["melt and quench on the learned potential PET-MAD-S 1.6 (with VASP's single points, to correct its pressure), 6 runs (100 to 103 atoms): 2,999 to 4,299 s each on 16 vCPUs (AMD EPYC).", "r²SCAN+rVV10 relaxation in VASP, 6 runs (100 to 103 atoms): 355 to 1,814 s each on 16 vCPUs (AMD EPYC, Intel Xeon).", "r²SCAN response to a field in VASP, 4 runs (100 to 103 atoms): 1,667 to 3,076 s each on 16 vCPUs (AMD EPYC, Intel Xeon).", "r²SCAN+rVV10 force constants in VASP, 4 runs (100 to 103 atoms): 747 to 1,162 s each on 16 vCPUs (AMD EPYC, Intel Xeon).", "r²SCAN+rVV10 elastic constants in VASP, 6 runs (100 to 103 atoms): 1,037 to 1,899 s each on 16 vCPUs (AMD EPYC, Intel Xeon).", "HSE06 levels in VASP, 4 runs (100 to 103 atoms): 103 to 267 s each on 16 vCPUs (AMD EPYC, Intel Xeon).", "r²SCAN optical spectrum in VASP, 4 runs (100 to 103 atoms): 827 to 1,879 s each on 16 vCPUs (AMD EPYC, Intel Xeon)."]}